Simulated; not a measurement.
{"formula": "Cu2HgSiTe3Se", "space_group": "Cm", "property": "second-order optical susceptibility", "method": {"name": "r²SCAN perturbation theory to third order, for the electrons at low frequency with the ions held, on the structure from r²SCAN+rVV10", "program": "The DFT code, with our own scripts for the figures over directions", "known_error": "The error of these figures isn't known, since our tests against measurement counted no such run."}, "notes": ["The response has local fields but no excitons, and keeps r²SCAN's own gap, which is about 0.2 eV on its k-mesh, though a mesh can miss the band edges.", "Copper's filled 3d levels lie too high in r²SCAN, which often makes the gap far too narrow, so the electrons' response may be several times too large.", "The remaining notes are on the crystal's structure and ground state.", "r²SCAN+rVV10 puts Cu's and Ag's filled d levels too high, so such a compound's gap is typically 0.6 to 1.1 eV too narrow, and can close.", "With spin–orbit coupling a gap in r²SCAN+rVV10 is usually too narrow, so it needn't be nearer the real one than the gap without."], "caution": "Some of these results are doubtful; see the notes after them.", "values": {"powder_d_pm_per_V": null, "largest_d_with_pump_and_harmonic_polarised_alike_pm_per_V": null}, "structure": {"cell": {"a": 8.51, "b": 8.543, "c": 7.121, "beta": 126.05}, "sites": [["Cu", "4b", 0, 0.2365, 0], ["Hg", "2a", 0.5011, 0, 0.4891], ["Si", "2a", 0.0069, 0, 0.4757], ["Te", "2a", 0.6368, 0, 0.2091], ["Te", "4b", 0.1328, 0.2275, 0.7585], ["Se", "2a", 0.0989, 0, 0.2275]], "relaxed_in": "r²SCAN+rVV10", "starting_structure": "a calculated one from the Open Quantum Materials Database"}, "ground_state": {"method": "r²SCAN+rVV10", "program": "dft", "energy_above_hull_meV_per_atom": 23, "magnetic_order": "none"}, "notes_on_the_results": {"notes": ["This run failed a check, so its figures are only in these notes, as calculated, and aren't given as values. In r²SCAN+rVV10 the gap is only 0.14 eV, under our limit of 0.3 eV, below which a response of third order may be far off. In r²SCAN+rVV10 the least direct gap is only 0.26 eV, under our limit of 0.7 eV, below which a response of third order depends strongly on the gap, and may not be converged.", "d = χ⁽²⁾/2 in pm/V, with x along a, y along b and z normal to both: d₃₂ = +488, d₃₁ = −323, d₁₃ = −171, d₃₃ = −113, d₁₁ = −110, d₁₂ = +23.1, and symmetry gives the rest.", "Kurtz and Perry's root mean square over orientations, as for a powder, is 375 pm/V. With the pump and its harmonic polarised alike, d reaches 608 pm/V, at θ = 49° from z and φ = 0° from x.", "The electrons' refractive index at low frequency is 3.513 for light polarised at θ = 60° from z and φ = 180° from x; 3.594 at θ = 30° from z and φ = 0° from x; 3.778 along b (x lies along a, and z is normal to a and b). Miller's ratio, the powder's d over the cube of the mean susceptibility of 12.2, is 0.207 pm/V. The run bounds its own numerical error at 2.56 pm/V in an entry of d.", "Spin–orbit coupling, which this response leaves out, closes the crystal's calculated gap, and if it closes the real one these values don't hold."]}, "run_times": {"this_property": ["r²SCAN DFPT Raman tensors and χ⁽²⁾ with their ground state (8 atoms, 4×4×4 k-mesh, 968-point k-mesh for the density and further k-points of its own for the field's response): 26 min on 16 vCPUs (AMD EPYC)."]}}